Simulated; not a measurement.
{"title": "Later ligand exchange, on amorphous SiO₂ with 4.1 OH per nm²: first VOCl₃ binds at O–H and loses Cl as HCl; and in this step the grafted group loses Cl as HCl to another O–H", "sort": "later ligand exchange", "process": "Steps of this sort occur in a precursor's half-cycle of atomic layer deposition. These molecules and this surface are one of many combinations that were calculated for comparison, and need not be a working process.", "equation": "O–H* + O–VOCl₂* → (O)₂VOCl* + HCl", "notation": "A star marks what is bound to the surface. The atoms before a grafted atom count the surface's hydrogens that its ligands have taken, and it may be bonded to more.", "surface": "amorphous SiO₂ with 4.1 OH per nm², carrying the product of O–H* + VOCl₃ → O–VOCl₂* + HCl. Its V atom is bonded to one O of the face's own", "molecules": ["VOCl₃, trichlorooxovanadium", "HCl, hydrogen chloride"], "series": [{"series": "on amorphous SiO₂ with 4.1 OH per nm²: first MOCl₃ binds at O–H and loses Cl as HCl; and in this step the grafted group loses Cl as HCl to another O–H", "what_changes": "the central atom M", "here": "V"}, {"series": "on amorphous SiO₂ with 4.1 OH per nm²: first VOL₃ binds at O–H and loses L as HL; and in this step the grafted group loses L as HL to another O–H", "what_changes": "the ligand L", "here": "Cl"}, {"series": "on amorphous SiO₂ with 4.1 OH per nm²: first a precursor of V binds at O–H and loses Cl as HCl; and in this step the grafted group loses Cl as HCl to another O–H", "what_changes": "the rest of the precursor", "here": "VOCl₃"}], "method": {"slab": "The slab was cut from a glass that the learned potential PET-MAD-S 1.6 quenched from the melt, and that r²SCAN+rVV10 relaxed to zero stress. Its lower part is held, and the cut bonds there are capped with H or OH. That potential chose which silanols to condense, and annealed the top, and r²SCAN+rVV10 then chose among several forms. This is one patch of 1.5 nm² of one glass, whose sites differ from each other and from other patches'. It has strained small rings, and hollows about 5 Å deep. The first exchange was kept to silanols with another Si's within 3.2 Å, so that a second is in reach. For this record DFT relaxed all but the 34 held atoms of the slab's 104 (VSi₂₉H₁₁O₆₁Cl₂), in a periodic cell of 12.05 by 12.04 Å at 91° (1.45 nm²) that is 25 Å high.", "dft": "Plane-wave PAW DFT in our DFT code, with a cutoff of 540 eV (around which the plane waves fade out), the Γ point alone, Gaussian smearing of 0.01 eV and a dipole correction. Each gas is one molecule in a box, at the same cutoff. Structures were converged on r²SCAN+rVV10's own forces, to 0.03 eV/Å unless a doubt says otherwise, by our optimiser, in which a learned potential only chooses the next point. Each energy is then a single point with a search for lower electronic states, magnetic ones included. The values in HSE06-D3(BJ), rev-vdW-DF2, RPBE and ωB97M-V are such single points on r²SCAN+rVV10's structures, and not those methods' own minima or saddles. RPBE has no dispersion term, so can put a state that dispersion binds, as it does a large adsorbed molecule, far too high.", "search": "Paths were searched with the potential PET-MAD (PET-MAD-S 1.6, learned from r²SCAN without spin), with D3(BJ) added. From 10 choices of reacting atoms it relaxed 209 poses with the bonds half made, tried to climb from 32 of them to saddles, and drove the bonds from 20 other starts, and found 46 paths, repeats included. The choices were of these sorts: at an OH bonded to one Si, with that group's own hydrogen; at an OH bonded to one Si, with the proton of a neighbour, an OH bonded to one Si. A second learned potential made 177 further searches for saddles. 4 of the lowest paths were then tried in DFT. The record gives one that runs downhill from the gas if there is one, and otherwise the lowest, preferring those without side reactions. Each saddle has a negative curvature in DFT, and was followed down on both sides. A lower path, or another reaction altogether, may exist.", "clusters": "A value “on a cluster” is the slab's in ωB97M-V, plus the named method's less ωB97M-V's on H9Cl2O4Si2V, which is cut from each structure around the reacting atoms, with H on its 7 cut bonds. A gas is its own cluster. Those runs are our DFT code's, all-electron and scalar-relativistic, with the functionals in x2c-TZVPPall with added diffuse functions, and with no counterpoise correction. CCSD(T) is on restricted Hartree–Fock orbitals, with a frozen core and frozen natural orbitals, in x2c-TZVPPall, and MP2 adds the step to x2c-QZVPPall with diffuse functions, without extrapolating. Whatever the cluster leaves out, such as most of a molecule's binding by dispersion, stays the hybrid's. As a test of the cut, the change from r²SCAN+rVV10 to ωB97M-V in the barrier differs by 0.00 eV between cluster and slab, or 0% of that value.", "zero_point_terms": "They are harmonic, from the vibrations of 11 atoms at and around the reacting bonds, with all the others held. Each is for r²SCAN+rVV10's own states, and needn't suit a method whose value is between others.", "warnings": "The optimiser's points go through the program's interface for dynamics, which can warn of a trajectory's energy whenever the search jumps to an unrelated structure. A real change of electronic state at a given structure shows against its single point, and is then listed as a doubt."}, "known_errors": ["This sort of step missed our check against measurements. Against 4 measured apparent activation energies, of silanes with silica's OH and of water with Al–CH₃, with zero-point terms added, r²SCAN+rVV10 was off by 0.27 eV on average (31% of their mean size), and too low in 2. On the same structures the error was 0.26 eV (30%) in HSE06-D3(BJ), 0.28 eV (33%) in rev-vdW-DF2, 0.48 eV (56%) in RPBE. Of 5 differences over 0.3 eV between those cases, r²SCAN+rVV10 had the right sign in 3, and was off by 0.45 eV (55%) on average. One reference was measured in supercritical CO₂, and one is our slope through two measured rates. No barrier of a metal precursor, or on a nitride, was checked. As a rough test of energies, one molecule's ligand exchanges in r²SCAN+rVV10 released this share of a whole cycle's measured heat, which includes the film's condensation: 72% for Al₂O₃.", "In 97 random steps of this kind, searched with one potential, a second search with twice the tries found a path more than 0.1 eV lower, or one with no barrier, in 16, where barriers averaged 0.9 eV. Three slower ones hadn't ended, and neither search can find a mechanism that wasn't among its routes.", "On our structures, mostly of non-metals, VASP's single points repeated 133 of r²SCAN+rVV10's barriers to 0.008 eV on average (1% of their mean size), and 159 reaction energies to 0.012 eV (1%). A finer k-mesh moved such values by under 0.01 eV on average (under 1%), and by 0.17 eV at most.", "Energies are electronic ones, extrapolated to no smearing, with no zero-point, thermal or entropy terms and no spin–orbit coupling. They hold for this slab and coverage, and the slab's size wasn't varied for this case."], "reacting_bonds": {"site_and_mechanism": "at an OH bonded to one Si, with the proton of a neighbour, an OH bonded to one Si", "bonds_to_form": ["H99–Cl103", "V101–O96"], "bonds_to_break": ["O98–H99"], "pairs_that_the_search_drew_together": ["H97–O98"], "bonds_free_to_break_or_stay": ["V101–Cl103", "O96–H97"]}, "outcome": "One saddle was found on the path. The path's largest rise is from the path's start to the products apart.", "values": [{"quantity": "barrier", "definition": "The energy of the saddle less that of the path's start.", "eV": {"r²SCAN+rVV10": 0.66, "CCSD(T) on a cluster": null, "HSE06-D3(BJ)": 0.74, "rev-vdW-DF2": 0.66, "RPBE": 0.91, "ωB97M-V": 0.83}, "agreement": "The slab's 4 methods with dispersion span 0.17 eV, or 26% of r²SCAN+rVV10's value.", "zero_point_term_to_add_eV": {"r²SCAN+rVV10": -0.12}}, {"quantity": "reverse barrier", "definition": "The energy of the saddle less that of the path's end.", "eV": {"r²SCAN+rVV10": 0.2, "CCSD(T) on a cluster": null, "HSE06-D3(BJ)": 0.32, "rev-vdW-DF2": 0.24, "RPBE": 0.51, "ωB97M-V": 0.44}, "agreement": "The slab's 4 methods with dispersion span 0.24 eV, or 120% of r²SCAN+rVV10's value.", "zero_point_term_to_add_eV": {"r²SCAN+rVV10": -0.05}}, {"quantity": "largest rise", "definition": "Each method's own largest rise from one state to a later one, between the reactants and the products, among the states that it calculated. In r²SCAN+rVV10 it's from the path's start to the products apart.", "eV": {"r²SCAN+rVV10": 0.73, "CCSD(T) on a cluster": null, "HSE06-D3(BJ)": 0.75, "rev-vdW-DF2": 0.66, "RPBE": 0.91, "ωB97M-V": 0.83}, "agreement": "The slab's 4 methods with dispersion span 0.17 eV, or 23% of r²SCAN+rVV10's value.", "zero_point_term_to_add_eV": {"r²SCAN+rVV10": -0.13}}, {"quantity": "reaction energy", "definition": "The energy of the products apart less that of the surface before the step. It's negative where the step releases energy. The surface after was relaxed from this path's end, and may not be in its lowest form.", "eV": {"r²SCAN+rVV10": 0.64, "CCSD(T) on a cluster": null, "HSE06-D3(BJ)": 0.7, "rev-vdW-DF2": 0.63, "RPBE": 0.43, "ωB97M-V": 0.57}, "agreement": "The slab's 4 methods with dispersion agree on the sign, and span 0.13 eV, or 20% of r²SCAN+rVV10's value. RPBE, without dispersion, has the same sign as r²SCAN+rVV10.", "zero_point_term_to_add_eV": {"r²SCAN+rVV10": -0.13}}, {"quantity": "reaction energy before anything leaves", "definition": "The energy of the path's end less that of the surface before the step.", "eV": {"r²SCAN+rVV10": 0.37, "CCSD(T) on a cluster": null, "HSE06-D3(BJ)": 0.42, "rev-vdW-DF2": 0.39, "RPBE": 0.39, "ωB97M-V": 0.34}, "agreement": "The slab's 4 methods with dispersion agree on the sign, and span 0.08 eV, or 22% of r²SCAN+rVV10's value. RPBE, without dispersion, has the same sign as r²SCAN+rVV10.", "zero_point_term_to_add_eV": {"r²SCAN+rVV10": -0.08}}, {"quantity": "desorption energy of what leaves", "definition": "The energy of the products apart less that of the path's end. It includes the surface's relaxation afterwards, and no barrier to it was searched for.", "eV": {"r²SCAN+rVV10": 0.26, "CCSD(T) on a cluster": null, "HSE06-D3(BJ)": 0.27, "rev-vdW-DF2": 0.24, "RPBE": 0.05, "ωB97M-V": 0.23}, "agreement": "The slab's 4 methods with dispersion agree on the sign, and span 0.04 eV, or 15% of r²SCAN+rVV10's value. RPBE, without dispersion, has the same sign as r²SCAN+rVV10.", "zero_point_term_to_add_eV": {"r²SCAN+rVV10": -0.05}}], "rate_constants": {"about": "log₁₀ of rates in s⁻¹ over one saddle at one site, by harmonic transition-state theory. Each takes its method's energies, and r²SCAN+rVV10's quantum vibrations of the atoms that the zero-point terms cover, with those under 50 cm⁻¹ raised to that. The spread is that of the methods with dispersion. It isn't the whole error, since tunnelling, other paths, anharmonic motion and the other atoms' entropy are left out. None is given where a barrier is too low for the theory, or from a molecule that the method binds by under 3kT. They haven't been checked against measurements, and aren't rates of growth or etching.", "tables": [{"of": "From the path's start over the saddle.", "rates": [{"celsius": 100, "log10_per_second": {"r²SCAN+rVV10": 4.4, "HSE06-D3(BJ)": 3.4, "rev-vdW-DF2": 4.5, "RPBE": 1.2, "ωB97M-V": 2.2}, "spread_in_decades": 2.3}, {"celsius": 200, "log10_per_second": {"r²SCAN+rVV10": 5.9, "HSE06-D3(BJ)": 5.1, "rev-vdW-DF2": 6.0, "RPBE": 3.3, "ωB97M-V": 4.2}, "spread_in_decades": 1.8}, {"celsius": 300, "log10_per_second": {"r²SCAN+rVV10": 6.9, "HSE06-D3(BJ)": 6.2, "rev-vdW-DF2": 6.9, "RPBE": 4.7, "ωB97M-V": 5.4}, "spread_in_decades": 1.5}, {"celsius": 400, "log10_per_second": {"r²SCAN+rVV10": 7.5, "HSE06-D3(BJ)": 7.0, "rev-vdW-DF2": 7.6, "RPBE": 5.7, "ωB97M-V": 6.3}, "spread_in_decades": 1.3}]}, {"of": "Backwards from the path's end over the saddle. The molecule can desorb instead, so this doesn't rank gases by how readily they react.", "rates": [{"celsius": 100, "log10_per_second": {"r²SCAN+rVV10": 9.3, "HSE06-D3(BJ)": 7.7, "rev-vdW-DF2": 8.8, "RPBE": null, "ωB97M-V": 6.1}, "spread_in_decades": 3.2}, {"celsius": 200, "log10_per_second": {"r²SCAN+rVV10": 9.7, "HSE06-D3(BJ)": 8.4, "rev-vdW-DF2": 9.3, "RPBE": null, "ωB97M-V": 7.1}, "spread_in_decades": 2.6}, {"celsius": 300, "log10_per_second": {"r²SCAN+rVV10": 9.9, "HSE06-D3(BJ)": 8.8, "rev-vdW-DF2": 9.6, "RPBE": null, "ωB97M-V": 7.8}, "spread_in_decades": 2.1}, {"celsius": 400, "log10_per_second": {"r²SCAN+rVV10": 10.0, "HSE06-D3(BJ)": 9.1, "rev-vdW-DF2": 9.8, "RPBE": null, "ωB97M-V": null}}]}]}, "notes": ["A separate search over sites and conformers found no product of this equation alone that lies more than 0.05 eV below this path's.", "CCSD(T) on a cluster gave no energy for the surface before the step, the path's start, the saddle, the path's end and the surface after the step. Its T₁ diagnostic of 0.026 is too large for one reference to be trusted."], "states": {"about": "All of these are r²SCAN+rVV10's, unless a key names another method. An atom's number is its place in the cell, and a bonded neighbour is any atom within about 1.3 times the sum of the covalent radii, which at a saddle can be a mere contact. Energies count from the surface before the step, with any arriving gas far away. An imaginary wavenumber is from DFT's curvature along a direction that the optimiser's model gave, so its size is a lower limit. Stiff vibrations are the harmonic ones above 1300 cm⁻¹, of the atoms around the reacting bonds alone. A slab's gap and edges are those of the whole thin slab at its k-points, surface states and underside included, so they aren't the material's own. Where a molecule has no bound empty level, its LUMO is a state of its box. The dipole is the whole cell's, and is positive where its positive end is on top.", "in_order": [{"state": "the surface before the step", "is": "a minimum", "energy_eV": 0.0, "lengths_Å": {"H99–Cl103": 6.18, "V101–O96": 4.14, "O98–H99": 0.97, "H97–O98": 2.9, "V101–Cl103": 2.13, "O96–H97": 0.96}, "stiff_vibrations_per_cm": [3539, 3767], "bonded_neighbours_Å": {"O96": "H97 0.96, Si72 1.63", "H97": "O96 0.96", "O98": "H99 0.97, Si74 1.59", "H99": "O98 0.97", "V101": "O102 1.57, O100 1.75, Cl104 2.13, Cl103 2.13", "Cl103": "V101 2.13"}, "bader_charges_e": {"O96": -1.44, "H97": 0.62, "O98": -1.49, "H99": 0.66, "V101": 2.12, "Cl103": -0.44}, "gap_eV": {"r²SCAN+rVV10": 2.78, "HSE06-D3(BJ)": 4.13}, "band_edges_from_the_vacuum_eV": {"r²SCAN+rVV10": {"highest_filled": -8.27, "lowest_empty": -5.49}, "HSE06-D3(BJ)": {"highest_filled": -9.19, "lowest_empty": -5.06}}, "dipole_e_Å": -0.57}, {"state": "the path's start", "is": "a minimum", "energy_eV": -0.09, "lengths_Å": {"H99–Cl103": 3.8, "V101–O96": 3.03, "O98–H99": 0.97, "H97–O98": 1.74, "V101–Cl103": 2.13, "O96–H97": 0.97}, "stiff_vibrations_per_cm": [3550, 3731], "bonded_neighbours_Å": {"O96": "H97 0.97, Si72 1.60", "H97": "O96 0.97", "O98": "H99 0.97, Si74 1.62", "H99": "O98 0.97", "V101": "O102 1.59, O100 1.73, Cl103 2.13, Cl104 2.14", "Cl103": "V101 2.13"}, "bader_charges_e": {"O96": -1.5, "H97": 0.66, "O98": -1.44, "H99": 0.64, "V101": 2.15, "Cl103": -0.44}, "gap_eV": {"r²SCAN+rVV10": 2.86, "HSE06-D3(BJ)": 4.21}, "dipole_e_Å": -0.49}, {"state": "the saddle", "is": "a saddle", "energy_eV": 0.57, "lengths_Å": {"H99–Cl103": 1.56, "V101–O96": 1.91, "O98–H99": 1.19, "H97–O98": 1.03, "V101–Cl103": 2.54, "O96–H97": 1.51}, "angles_deg": {"O98–H99–Cl103": 155, "V101–Cl103–H99": 86, "Cl103–V101–O96": 83, "H97–O96–V101": 106}, "imaginary_wavenumber_per_cm": 331, "stiff_vibrations_per_cm": [1595, 2638], "bonded_neighbours_Å": {"O96": "Si72 1.64, V101 1.91", "H97": "O98 1.03", "O98": "H97 1.03, H99 1.19, Si74 1.65", "H99": "O98 1.19, Cl103 1.56", "V101": "O102 1.57, O100 1.78, O96 1.91, Cl104 2.17, Cl103 2.54", "Cl103": "H99 1.56, V101 2.54"}, "bader_charges_e": {"O96": -1.44, "H97": 0.67, "O98": -1.43, "H99": 0.56, "V101": 2.2, "Cl103": -0.55}, "gap_eV": {"r²SCAN+rVV10": 2.59, "HSE06-D3(BJ)": 3.75}, "dipole_e_Å": -0.96}, {"state": "the path's end", "is": "a minimum", "energy_eV": 0.37, "lengths_Å": {"H99–Cl103": 1.3, "V101–O96": 1.79, "O98–H99": 1.86, "H97–O98": 0.97, "V101–Cl103": 4.32, "O96–H97": 1.82}, "stiff_vibrations_per_cm": [2706, 3646], "bonded_neighbours_Å": {"O96": "Si72 1.65, V101 1.79", "H97": "O98 0.97", "O98": "H97 0.97, Si74 1.61", "H99": "Cl103 1.30", "V101": "O102 1.57, O100 1.75, O96 1.79, Cl104 2.13", "Cl103": "H99 1.30"}, "bader_charges_e": {"O96": -1.36, "H97": 0.64, "O98": -1.46, "H99": 0.36, "V101": 2.2, "Cl103": -0.38}, "gap_eV": {"r²SCAN+rVV10": 2.51, "HSE06-D3(BJ)": 3.73}, "dipole_e_Å": -0.98}, {"state": "the surface after the step", "is": "a minimum", "lengths_Å": {"V101–O96": 1.78, "H97–O98": 0.96, "O96–H97": 1.87}, "stiff_vibrations_per_cm": [3749], "bonded_neighbours_Å": {"O96": "Si72 1.65, V101 1.78", "H97": "O98 0.96", "O98": "H97 0.96, Si74 1.60", "V101": "O102 1.57, O100 1.75, O96 1.78, Cl104 2.14"}, "bader_charges_e": {"O96": -1.35, "H97": 0.63, "O98": -1.46, "V101": 2.2}, "gap_eV": {"r²SCAN+rVV10": 3.27, "HSE06-D3(BJ)": 4.68}, "band_edges_from_the_vacuum_eV": {"r²SCAN+rVV10": {"highest_filled": -8.44, "lowest_empty": -5.17}, "HSE06-D3(BJ)": {"highest_filled": -9.36, "lowest_empty": -4.68}}, "dipole_e_Å": -0.68}, {"state": "the leaving gas", "is": "a molecule of HCl", "lengths_Å": {"H99–Cl103": 1.28}, "stiff_vibrations_per_cm": [2972], "bonded_neighbours_Å": {"H99": "Cl103 1.28", "Cl103": "H99 1.28"}, "bader_charges_e": {"H99": 0.29, "Cl103": -0.29}, "homo_lumo_gap_eV": {"r²SCAN+rVV10": 7.77, "HSE06-D3(BJ)": 8.29}}]}, "structures": {"about": "Positions in Å of the reacting groups and the atoms that hold them, with the vacuum along +z. The slab is periodic in its plane, so two bonded atoms may be printed a cell apart. The minima and saddles are r²SCAN+rVV10's.", "the path's start": "Si72 8.22 6.43 14.73; Si74 7.43 1.80 14.84; O96 8.41 5.11 15.62; H97 7.76 4.40 15.72; O98 7.39 2.75 16.16; H99 8.16 2.69 16.74; O100 11.29 5.35 15.84; V101 10.86 4.48 17.28; O102 10.15 3.10 16.94; Cl103 9.67 5.62 18.63; Cl104 12.68 3.98 18.27", "the saddle": "Si72 8.27 6.44 14.74; Si74 7.39 1.87 14.78; O96 8.52 5.10 15.63; H97 7.58 3.92 15.67; O98 7.19 3.02 15.95; H99 7.44 3.19 17.11; O100 11.12 5.40 15.78; V101 9.92 4.66 16.86; O102 10.31 3.14 16.77; Cl103 7.97 3.98 18.34; Cl104 10.66 5.60 18.67", "the path's end": "Si72 8.25 6.48 14.72; Si74 7.35 1.86 14.83; O96 8.45 5.11 15.63; H97 7.32 3.73 16.00; O98 7.12 2.79 16.13; H99 7.51 2.14 17.83; O100 11.22 5.37 15.79; V101 9.85 4.73 16.66; O102 10.02 3.17 16.79; Cl103 7.88 1.66 18.98; Cl104 9.65 5.63 18.59"}, "run_times": ["search for the lowest product with the learned potential PET-MAD and D3(BJ), 2 runs (104 to 106 atoms): 544 to 549 s each on 16 vCPUs (AMD EPYC, Intel Xeon).", "first guesses at the step's saddles with the learned potential PET-MAD and D3(BJ), 2 runs (104 to 106 atoms): 247 to 553 s each on 16 vCPUs (AMD EPYC, Intel Xeon).", "relaxations with a learned potential, and not DFT, 2 runs (102 to 104 atoms): 25 to 60 s each on one shared H100.", "checks of the proposed structures with the learned potential PET-MAD and D3(BJ), 3 runs (104 to 106 atoms): 33 to 122 s each on 8 vCPUs (AMD EPYC, Intel Xeon).", "r²SCAN+rVV10 relaxation in our DFT code, with the learned potential PET-MAD choosing the steps, 11 runs (101 to 104 atoms): 42 to 94 s each on 16 vCPUs (AMD EPYC, Intel Xeon).", "r²SCAN+rVV10 single point in our DFT code, with a search for lower electronic states, 14 runs (101 to 104 atoms): 40 to 249 s each on 16 vCPUs (AMD EPYC, AMD EPYC 9755, Intel Xeon).", "r²SCAN+rVV10 relaxation of a molecule in our DFT code, with the learned potential PET-MAD choosing the steps, 2 runs (2 to 5 atoms): 21 to 23 s each on 8 vCPUs (AMD EPYC, Intel Xeon).", "r²SCAN+rVV10 single point of a molecule in our DFT code, with a search for lower electronic states, 2 runs (2 to 5 atoms): 21 to 38 s each on 8 vCPUs (AMD EPYC).", "search for the step's paths with the learned potential PET-MAD and D3(BJ) (104 atoms): 4,036 s on 16 vCPUs (AMD EPYC).", "searches for saddles and their ends with a learned potential, and not DFT, 3 runs (104 atoms): 27 to 154 s each on one shared H100.", "turning groups about their bonds, with no energies: 2 s on 4 vCPUs (AMD EPYC).", "r²SCAN+rVV10 search for saddles and their ends in our DFT code, with the learned potential PET-MAD choosing the steps (104 atoms): 907 s on 16 vCPUs (AMD EPYC).", "rev-vdW-DF2 single point of a molecule in our DFT code, with a search for lower electronic states (2 atoms): 130 s on 8 vCPUs (Intel Xeon).", "RPBE single point of a molecule in our DFT code, with a search for lower electronic states (2 atoms): 69 s on 8 vCPUs (Intel Xeon).", "HSE06-D3(BJ) single point of a molecule in our DFT code, with a search for lower electronic states (2 atoms): 73 s on 8 vCPUs (Intel Xeon).", "ωB97M-V single point of a molecule in our DFT code, with a search for lower electronic states (2 atoms): 206 s on 8 vCPUs (Intel Xeon).", "rev-vdW-DF2 single point in our DFT code, with a search for lower electronic states (104 atoms): 37 s on 16 vCPUs (AMD EPYC).", "RPBE single point in our DFT code, with a search for lower electronic states (104 atoms): 35 s on 16 vCPUs (AMD EPYC).", "HSE06-D3(BJ) single point in our DFT code, with a search for lower electronic states (104 atoms): 14 s on one H100.", "ωB97M-V single point in our DFT code, with a search for lower electronic states (104 atoms): 29 s on one H100.", "rev-vdW-DF2 single points on 4 structures in our DFT code, with a search for lower electronic states (104 atoms): 216 s on 16 vCPUs (Intel Xeon).", "RPBE single points on 4 structures in our DFT code, with a search for lower electronic states (104 atoms): 108 s on 16 vCPUs (AMD EPYC).", "HSE06-D3(BJ) single points on 4 structures in our DFT code, with a search for lower electronic states (104 atoms): 66 s on one H100.", "ωB97M-V single points on 4 structures in our DFT code, with a search for lower electronic states (104 atoms): 131 s on one H100.", "r²SCAN+rVV10 force constants by finite differences in our DFT code, 5 runs (102 to 104 atoms): 420 to 1,034 s each on 16 vCPUs (AMD EPYC, Intel Xeon).", "r²SCAN+rVV10 force constants by finite differences in our DFT code (2 atoms): 121 s on 8 vCPUs (Intel Xeon).", "single points of a molecule or a capped cluster in HSE06-D3(BJ), ωB97M-V, r²SCAN+rVV10, in a triple-zeta basis, in our DFT code, 6 runs (2 to 18 atoms): 14 to 72 s each on 8 vCPUs (AMD EPYC, Intel Xeon).", "CCSD(T) of a molecule or a capped cluster in a triple-zeta basis, with MP2 in a quadruple-zeta one, in our DFT code, 4 runs (18 atoms): 63 to 319 s each on 32 vCPUs (AMD EPYC, Intel Xeon).", "CCSD(T) of a molecule or a capped cluster in a triple-zeta basis, with MP2 in a quadruple-zeta one, in our DFT code (16 atoms): 220 s on 16 vCPUs (Intel Xeon).", "CCSD(T) of a molecule or a capped cluster in a triple-zeta basis, with MP2 in a quadruple-zeta one, in our DFT code (2 atoms): 4 s on 8 vCPUs (AMD EPYC)."]}